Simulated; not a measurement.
{"formula": "Na2BaU2O7", "space_group": "I4/mmm", "property": "electric field gradients and quadrupole couplings", "method": {"name": "r²SCAN+U (U = 1 eV on uranium)", "program": "dft", "known_error": "In our tests on 74 crystals, none a known magnet or with a U, 83 quadrupole couplings lay typically 10% from the measured ones, but small ones can be far off, and in four salts with nearly degenerate d orbitals Fe's Mössbauer splittings were mostly 1.6 to 3 times too large."}, "notes": ["The gradients are for atoms at rest. Vzz is the tensor's principal value of largest size. A coupling is the size of eQVzz/h, for the isotope's tabulated quadrupole moment Q (Stone, IAEA, INDC(NDS)-0833, 2021). A site's number counts its element's sites in the structure's order.", "Spin–orbit coupling is left out, which can move the gradients at and beside U. In our tests it moved some heavy elements' by next to nothing, and Bi's in Bi₂Se₃ by over half.", "The gradients are those of the magnetic state, whose order, uneven filling of the orbitals or slight distortion can give a site a gradient or an asymmetry that the structure's symmetry forbids. Where it makes a site's atoms differ, the largest is given. An NQR line leaves out the hyperfine field of that order, which would split it.", "The remaining notes are on the crystal's structure and ground state.", "The ground state's moments on uranium are the spins alone, without the orbital moments that spin–orbit coupling brings. The real moments on uranium, and their order, may be quite different, or they may vanish.", "In our tests on UO₂, CeO₂ and CeF₃, the gap in r²SCAN+U was about 1 to 3 eV too narrow (against the measured gaps in Chen and Kaltsoyannis, J. Phys. Chem. C 126, 11426, 2022; Lukens et al., Chemical Science, 2023; and Itoh et al., Journal of Luminescence, 2009).", "With spin–orbit coupling a gap in r²SCAN+U is usually too narrow, so it needn't be nearer the real one than the gap without.", "r²SCAN+U can choose the wrong magnetic order, or give one to a crystal that really has none."], "caution": "The crystal's structure or ground state is in some doubt; see the notes after the results.", "structure": {"cell": {"a": 4.37, "c": 20.006}, "sites": [["Na", "4d", 0, 0.5, 0.25], ["Ba", "2a", 0, 0, 0], ["U", "4e", 0, 0, 0.3907], ["O", "2b", 0, 0, 0.5], ["O", "4e", 0, 0, 0.29], ["O", "8g", 0, 0.5, 0.0987]], "relaxed_in": "r²SCAN+U (U = 1 eV on uranium)", "starting_structure": "a calculated one from the Alexandria database"}, "values": {"sites": {"Na": {"Vzz_1e21_V_per_m2": 1.53, "asymmetry": 0.0, "Vzz_axis": "along c", "isotope": "23Na", "quadrupole_coupling_size_MHz": 3.85, "highest_NQR_line_MHz": 1.92}, "Ba": {"Vzz_1e21_V_per_m2": -2.77, "asymmetry": 0.0, "isotope": "137Ba", "quadrupole_coupling_size_MHz": 15.8, "highest_NQR_line_MHz": 7.92}, "U": {"Vzz_1e21_V_per_m2": null}, "O1": {"Vzz_1e21_V_per_m2": 1.84, "asymmetry": 0.0, "isotope": "17O", "quadrupole_coupling_size_MHz": 1.14, "highest_NQR_line_MHz": 0.342}, "O2": {"Vzz_1e21_V_per_m2": -0.126, "asymmetry": 0.0, "isotope": "17O", "quadrupole_coupling_size_MHz": 0.078, "highest_NQR_line_MHz": 0.023}, "O3": {"Vzz_1e21_V_per_m2": 0.41, "asymmetry": 0.58, "isotope": "17O", "quadrupole_coupling_size_MHz": 0.257, "highest_NQR_line_MHz": 0.073}}}, "ground_state": {"method": "r²SCAN+U", "program": "dft", "energy_above_hull_meV_per_atom": 4, "magnetic_order": "antiferromagnetic"}, "notes_on_the_results": {"notes": ["In 10²¹ V/m², Vzz comes out as −0.51 (asymmetry 0.00) at U. That isn't given as a value, since the f shell may be partly filled, and this calculation can't be relied on for which of its orbitals are filled.", "The remaining notes are on the crystal's structure and ground state.", "The electrons with a U may settle in several states, and this is the lowest that a search found in this cell."]}, "run_times": {"this_property": ["r²SCAN+U single point with electric field gradients (24 atoms, 100 k-points, spin-polarised): 30 s on 16 vCPUs (AMD EPYC)."]}}